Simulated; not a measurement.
{"formula": "CrMoSe2S2", "space_group": "P-6m2", "property": "spontaneous polarisation and its reversal", "method": {"name": "the symmetry of the structure as r²SCAN+rVV10 relaxed it, within 0.03 Å", "program": "dft", "known_error": "A shallow polar well can be lost in this method, as that of SbSI, a real ferroelectric, was in our tests."}, "notes": ["The remaining notes are on the crystal's structure and ground state.", "r²SCAN+rVV10 can choose the wrong magnetic order, or give one to a crystal that really has none."], "caution": "The crystal's structure or ground state is in some doubt; see the notes after the results.", "values": {"spontaneous_polarisation_μC_per_cm2": 0}, "structure": {"cell": {"a": 3.221, "c": 12.692}, "sites": [["Cr", "1a", 0, 0, 0], ["Mo", "1d", "1/3", "2/3", 0.5], ["Se", "2h", "1/3", "2/3", 0.1254], ["S", "2g", 0, 0, 0.3786]], "relaxed_in": "r²SCAN+rVV10", "starting_structure": "a calculated one, made by putting other elements into a structure from the Materials Project or the Crystallography Open Database and relaxing it with the learned potential PET-OMat"}, "ground_state": {"method": "r²SCAN+rVV10", "program": "dft", "energy_above_hull_meV_per_atom": 89, "magnetic_order": "antiferromagnetic"}, "notes_on_the_results": {"notes": ["The polar starting structure relaxes into one that isn't polar, and so has nothing to reverse.", "The remaining notes are on the crystal's structure and ground state.", "The crystal's relaxation moved far from the starting structure.", "The crystal's relaxation began in space group Amm2 with 6 atoms in the primitive cell, and ended within 0.03 Å of the higher symmetry of space group P-6m2.", "Calculated moments can open a gap as narrow as this crystal's in one that is really a metal, as r²SCAN's do in TaSe₂, though a real gap may also be wider."]}}